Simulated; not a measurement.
{"formula": "YMgAg", "space_group": "P-62m", "property": "optical response and colour of a metal", "method": {"name": "r²SCAN", "program": "dft", "known_error": "In our tests on 21 metals, its reflectance near 633 nm missed the measured one by 4 percentage points in the median, but by 19 to 28 in copper, TiN and AuAl₂, and in an earlier test by 38 in VN."}, "notes": ["The spectrum is that of independent particles, without local fields or spin–orbit coupling. The free electrons' damping isn't calculated, but taken as 0.1 eV. The transitions between bands are smeared by 0.1 eV, and their lifetimes, which would smooth peaks and dips, are left out.", "A reflectance is a flat surface's at normal incidence, and the colour is that of its mirror reflection in daylight. They and ε are means over polarisations. The film is free-standing and has that mean ε, and the sunlight is AM1.5G. The sphere is far smaller than the wavelength, and a value for a range is a mean over photon energy.", "r²SCAN puts the filled d bands of Ag too high, so any transitions from them begin too low, in a true metal by some tenths of an eV.", "The lowest plasmon is taken as the first energy at which ε₁ rises through zero with an ε₂ under 2, or under 5 if that zero is sharp. The strongest peak of energy loss can lie far higher. Over 8 eV ε₁ often grazes zero, so the plasmon can be many eV wide, and another zero could have counted. Its energy hasn't been tested against measurement."], "structure": {"cell": {"a": 7.699, "c": 4.118}, "sites": [["Y", "3f", 0.413, 0, 0], ["Mg", "3g", 0.7552, 0, 0.5], ["Ag", "1a", 0, 0, 0], ["Ag", "2d", "1/3", "2/3", 0.5]], "relaxed_in": "r²SCAN", "starting_structure": "a measured one from the Crystallography Open Database"}, "values": {"unscreened_plasma_energy_of_free_electrons_eV": 3.85, "least_unscreened_plasma_energy_over_polarisations_eV": 3.31, "polarisation_of_plasmon_and_onset": "along c", "interband_onset_eV": null, "reflectance_percent": {"450 nm": 58, "550 nm": 66, "633 nm": 66, "650 nm": 66}, "permittivity_at_633_nm": {"ε1": -10, "ε2": 17}, "interband_ε2": {"0.5 eV": 102, "0.75 eV": 44, "1 eV": 24, "1.25 eV": 20, "1.5 eV": 20, "2 eV": 16, "3 eV": 6.5, "5 eV": 5.3}, "plasmonic_quality_−ε1/ε2_at_633_nm": 0.61, "colour_CIELAB": {"L*": 85, "a*": 1, "b*": 7, "C*": 7}, "sunlight_absorbed_by_an_opaque_piece_percent": 34, "daylight_through_a_10_nm_film_percent": 33, "absorption_of_a_small_sphere_in_water_um2_per_um3": {"400 to 700 nm": 25, "700 to 1350 nm": 5.7}, "mean_interband_ε2_from_800_to_2500_nm": 35}, "ground_state": {"method": "r²SCAN", "program": "dft", "energy_above_hull_meV_per_atom": 0, "magnetic_order": "none"}, "notes_on_the_results": {"notes": ["The free electrons' plasma energy is 3.85 eV (3.3 across c and 4.8 along c). The plasmon is given for light polarised along c, where the crystal conducts best. That polarisation's ε₁ first rises through zero at 4.09 eV, but with an ε₂ of 4.5 that is too damped to count as a plasmon. With such a loss a zero counts only if its width is under a fifth of its energy, and this one's is 1.53 eV. The lowest zero that is sharp, or has little loss, is the plasmon at 11.47 eV.", "Up to 8 eV, the mean ε₂ of the transitions between bands has a local peak of 6.0 at 5.6 eV. For light polarised along c, the ε₂ of the transitions between bands is already over 1 at 0.3 eV, the lowest energy that is looked at, so no onset is given. A clear window, in which it stays under 1 just above the plasmon, is looked for only where the plasmon lies under 5 eV.", "At 633 nm, depending on the polarisation, it reflects 65% across c and 67% along c, a contrast of 2 points.", "Between 0.5 and 5 eV, a small sphere of it in water absorbs with its most prominent peak at 3.64 eV, where its cross-section for each volume is 97 μm² per μm³ and ε is −2.4 + 3.5i. The sphere's plasmon needs ε₁ near −3.5 and a small ε₂.", "From 4.57 eV to 4.85 eV, ε₁ is negative for one polarisation and positive for another, and that is the widest of several such stretches. But to count as hyperbolic it has to be larger in size than ε₂ in both, and no such range is 0.05 eV wide. Within that stretch it comes nearest at 4.71 eV, where ε is 0.97 + 5.3i across c and −1.2 + 6.2i along c."]}, "run_times": {"this_property": ["r²SCAN single point with independent-particle optics (9 atoms, 396 k-points, 75 empty bands): 15 min on 4 vCPUs (AMD EPYC)."]}}